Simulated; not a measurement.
{"formula": "CaVO3", "space_group": "P-1", "property": "magnetic ground state among collinear orders", "method": {"name": "r²SCAN+U (U = 1 eV on V)", "program": "dft", "known_error": "On oxides and halides with a U in our tests, it told rightly whether a magnet has a net moment or is an antiferromagnet in 158 of 184, missed measured ordered moments by 0.3 μB on average, and gave an order to 10 of 11 that really have none. Its competing phases and elements may have used any of our builds. Put on one zero, their energies agreed within 0.13 meV per atom in nine of ten, but about one magnetic run in fifty ended in another state."}, "notes": ["The moments are spins alone, and a site's is that within a sphere whose radius is about 0.4 of its atom's shortest bond.", "A label such as V1 counts that element's sites, in the structure's order.", "A U can give moments to a compound with one d electron that really has none, as it does the metal SrVO₃, and VO₂, whose ions really pair."], "caution": "Some of these results are doubtful; see the notes after them.", "structure": {"cell": {"a": 5.226, "b": 5.306, "c": 5.38, "alpha": 119.33, "beta": 119.14, "gamma": 90.13}, "sites": [["Ca", "2i", 0.2472, 0.7602, 0.5033], ["V", "1a", 0, 0, 0], ["V", "1e", 0.5, 0.5, 0], ["O", "2i", 0.2311, 0.2106, 0.4999], ["O", "2i", 0.2317, 0.3303, 0.048], ["O", "2i", 0.2857, 0.7992, 0.9842]], "relaxed_in": "r²SCAN+U (U = 1 eV on V)", "starting_structure": "a calculated one from the Alexandria database"}, "values": {"magnetic_order": "antiferromagnetic", "kind_of_order_is_decided_in_this_method": true, "net_moment_μB_per_formula_unit": 0.0, "site_moments_μB": {"V1": [0.75, -0.75], "V2": [0.75, -0.75], "O2": [0.04, -0.04], "O3": [0.04, -0.04]}, "list_of_orders": [{"order": "the ground state's order (spins opposed in none of the V1–V2 pairs at 3.74 Å, all at 3.86 Å and none of the V1–V1 pairs at 5.24 Å)", "energy_meV_per_magnetic_atom": -10.6}, {"order": "spins opposed in all of the V1–V2 pairs at 3.74 Å, none at 3.86 Å and none of the V1–V1 pairs at 5.24 Å", "energy_meV_per_magnetic_atom": -1.0}, {"order": "spins opposed in half of the V1–V2 pairs at 3.74 Å, none at 3.86 Å and all of the V1–V1 pairs at 5.24 Å", "energy_meV_per_magnetic_atom": -0.1}, {"order": "parallel spins", "energy_meV_per_magnetic_atom": 0}, {"order": "spins opposed in all of the V1–V2 pairs at 3.74 Å, all at 3.86 Å and none of the V1–V1 pairs at 5.24 Å", "energy_meV_per_magnetic_atom": 34}]}, "ground_state": {"method": "r²SCAN+U", "program": "dft", "energy_above_hull_meV_per_atom": 11}, "notes_on_the_results": {"notes": ["By their coarse meshes of k-points, the list's energies can be several meV off.", "In r²SCAN the crystal comes out ferromagnetic instead.", "The crystal lies 11 meV per atom above another structure of this formula, one from the Materials Project in space group P2_1/c.", "Spins are parallel out to 3.72 Å, and opposed in all of the V1–V2 pairs at 3.89 Å and in none of the V1–V1 pairs at 5.23 Å. The spins form alternating (001) layers, 3.9 Å apart. The pairs that O bridges at over 140° are V–O–V at 3.72 Å (155 to 157°), all parallel; and V–O–V at 3.89 Å (166°), all opposed.", "This is the lowest state found from 13 collinear starts. The list's distances and energies, per V, are from rougher runs with fewer k-points, on the structure relaxed from parallel spins. With the two compared states relaxed and with the full k-points, this state lies 12.3 meV per V below parallel spins. The list leaves out further states, from +5.1 up.", "The electrons with a U may settle in several states, and this is the lowest that a search found in this cell."]}}